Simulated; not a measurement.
{"formula": "GeAtBr", "space_group": "P3m1", "property": "refractive index and optical absorption", "method": {"name": "r²SCAN+rVV10 by independent particles, moved to HSE06's gap, without excitons, local fields, phonons or spin–orbit coupling", "program": "dft", "known_error": "In our tests on 54 crystals with direct gaps over 1.2 eV, it missed the refractive index measured below the gap by 3% on average, while Abbe numbers were about a quarter too high, and absorption near the edge was often only half the measured."}, "notes": ["Local fields would lower the index and the absorption most for light polarised perpendicular to its layers. In our tests on four layered semiconductors, that index less the one within the layers was 0.2 to 0.6 too high, so a large birefringence may be half the real one, and a small one many times too small or of the wrong sign. If p, d or f levels of At form a band edge, spin–orbit coupling mixes them, which can shrink the spread between polarisations.", "The onsets share the error of HSE06's gap. We have no test against measurement on compounds of Po or At, and in our tests on 56 of Tl, Pb or Bi, HSE06 without spin–orbit coupling missed the measured gap by 0.5 eV on average, and was usually too wide.", "The remaining notes are on the crystal's structure and ground state.", "Nearly all the compounds of At from which the hull is built are copies of like elements' compounds, so a missing competing phase is likelier than usual.", "Spin–orbit coupling, left out unless a result names it, is strong in At. In our r²SCAN tests it raised four astatides' formation energies by 0.2 eV per At atom, lowered KAtF₄'s by as much, and narrowed the astatides' gaps by up to 0.9 eV.", "The gap in r²SCAN+rVV10 is typically 20 to 30% too narrow, by our tests.", "With spin–orbit coupling a gap in r²SCAN+rVV10 is usually too narrow, so it needn't be nearer the real one than the gap without."], "caution": "Some of these results are doubtful; see the notes after them.", "structure": {"cell": {"a": 4.174, "c": 6.608}, "sites": [["Ge", "1a", 0, 0, 0], ["At", "1b", "1/3", "2/3", 0.2812], ["Br", "1c", "2/3", "1/3", 0.7665]], "relaxed_in": "r²SCAN+rVV10", "starting_structure": "a guess, made by putting other elements into another crystal's structure, with its cell estimated from like compounds, by learned potentials and a fit to DFT's volumes"}, "values": {"refractive_index_at_long_wavelengths": 2.8, "electronic_permittivity": 7.83, "refractive_index_at_589_nm": 3.14, "refractive_index_at_589_nm_by_polarisation": {"across c": 3.21, "along c": 2.98}, "birefringence_at_long_wavelengths": 0.158, "birefringence_at_589_nm": 0.239, "abbe_number": null, "onset_of_direct_absorption_at_1_per_μm_eV": 2.62, "onset_above_band_gap_eV": 0.26, "onset_of_direct_absorption_at_10_per_μm_eV": 2.93, "direct_absorption_at_589_nm_per_μm": 0, "efficiency_of_an_ideal_solar_cell_0.5_μm_thick_by_direct_absorption_percent": 10.6}, "ground_state": {"method": "r²SCAN+rVV10", "program": "dft", "energy_above_hull_meV_per_atom": 15, "magnetic_order": "none"}, "notes_on_the_results": {"notes": ["Every transition is moved up by 0.40 eV, which makes the least direct gap 2.39 eV, as in HSE06. The band gap in HSE06 is 2.36 eV, and without phonons nothing is absorbed between the two.", "The transition across r²SCAN+rVV10's least direct gap, at A, is allowed: its Kane energy 2|p|²/m is 1.03 eV, as a mean over polarisations (0.00 across c and 3.1 along c).", "Some polarisation reaches 1 per μm at 2.43 eV, and at 2.77 eV all of them do, a spread of 0.34 eV. By axis, it is first reached at 2.77 eV across c and 2.43 eV along c.", "Up to 9 eV, the mean ε₂, smoothed by 0.1 eV, has a peak of 17 at 4.3 eV.", "The mean index rises by 0.3707 from 656 to 486 nm, for an Abbe number of 5.8, which doesn't count, since the crystal absorbs at or near those wavelengths.", "Sunlight (AM1.5G) offers 8.1 mA/cm² above the band gap of 2.36 eV, of which a film 500 nm thick on a mirror, with no reflection at its front, absorbs 5.6. With only the radiative loss of a perfect absorber with that gap, a film's efficiency would be 10.6%.", "Spin–orbit coupling, which is left out, narrows the least direct gap by 0.57 eV, and may move the onsets by as much. The absorption at 589 nm could then be much stronger. A solar cell's efficiency could be far from this one."]}, "run_times": {"this_property": ["HSE06 single point with band energies (3 atoms, 144 k-points, bands at 3 k-points): 20 s on 16 vCPUs (AMD EPYC).", "r²SCAN+rVV10 single point with independent-particle optics, 2 runs (3 atoms, 240 k-points): 12 s (1 k-point for the optics, 7 empty bands) and 41 s (18 empty bands, k·p interpolation between the k-points) on 4 vCPUs (AMD EPYC).", "Together these used 8.9 vCPU-minutes."]}}